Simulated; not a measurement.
{"formula": "Cs2Ag2TiS4", "space_group": "P4_2/mcm", "property": "the band gap in LAK, TASK, mTASK or HLE17, semilocal stand-ins for a hybrid", "method": {"name": "a meta-GGA made for gaps, starting from the crystal as relaxed in r²SCAN+rVV10", "program": "VASP 6.6.1", "settings": {"functional": "HLE17"}, "run_in": "HLE17", "in_general": "Each meta-GGA is self-consistent on the ground state's structure and magnetic order, without spin–orbit coupling. Against measured gaps, our mean signed errors for s–p semiconductors and for insulators over 4.5 eV were: TASK +0.1 and −0.5 eV, mTASK +0.4 and +0.5, LAK −0.2 and −2.4, HLE17 −0.3 and −1.7, and r²SCAN −0.6 and −2.5. All were low for oxides with empty d shells, and TASK averaged −0.7 in oxides and fluorides. VASP gives the levels, and our own scripts find the band edges. Any check in GPAW calls Libxc through a wrapper of our own for LAK and HLE17, and makes some of its PAW files afresh.", "caveats": ["HLE17's authors scaled its exchange and correlation empirically, partly to match semiconductors' measured band gaps, and this crystal may have been among those used."]}, "structure": {"cell": {"a": 6.005, "c": 13.597}, "sites": [["Cs", "4i", 0.2714, 0.2714, 0], ["Ag", "4e", 0, 0.5, 0.25], ["Ti", "2b", 0, 0, 0.25], ["S", "8o", 0.2158, 0.2158, 0.3513]], "relaxed_in": "r²SCAN+rVV10", "starting_structure": "a measured one from the Crystallography Open Database"}, "values": {"band_gap_in_HLE17_in_eV": 1.94, "excess_of_the_least_direct_gap_over_the_band_gap_in_HLE17_in_eV": 0.03}, "notes_on_the_results": {"notes": ["Band gap in HLE17, by VASP, on the structure that r²SCAN+rVV10 gave: 1.94 eV, indirect, from M to X. The least direct gap is 1.97 eV, at M.", "Band gap in r²SCAN+rVV10 itself, by our DFT code in the ground state: 1.75 eV, indirect, from M to Γ."]}, "run_times": {"this_calculation": ["VASP, HLE17 ground state and band-edge search (18 atoms, 18 k-points): 12 min on 16 vCPUs (AMD EPYC)."]}}